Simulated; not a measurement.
{"formula": "NiPt2Sn4", "space_group": "C2/m", "property": "plasma frequency and Fermi velocity", "method": {"name": "r²SCAN", "program": "The DFT code and BoltzTraP2 26.3.1", "known_error": "In our tests on 28 metals, its plasma frequencies missed the measured ones by 13% in the median and were mostly too high, most of all in the magnets Fe and FeSn, at 1.7 and 2.6 times the measured."}, "notes": ["BoltzTraP2 interpolated the bands from 1130 irreducible k-points. The sums over the Fermi surface are at 300 K, without spin–orbit coupling. The plasma frequency is Drude's, unscreened. All electrons are taken to have one mean free path λ, which isn't calculated. Correlations that make electrons heavier are left out."], "caution": "The crystal's structure or ground state is in some doubt; see the notes after the results.", "values": {"plasma_frequency_eV": 5.28, "rms_fermi_velocity_1e5_m_per_s": 7.01, "resistivity_times_mean_free_path_1e-16_ohm_m2": 13.2, "lowest_plasma_frequency_eV": 4.33, "highest_plasma_frequency_eV": 6.36, "resistivity_times_mean_free_path_along_best_axis_1e-16_ohm_m2": 9.79, "resistivity_times_mean_free_path_along_worst_axis_1e-16_ohm_m2": 18.1}, "structure": {"cell": {"a": 12.793, "b": 3.941, "c": 6.615, "beta": 120.25}, "sites": [["Ni", "2a", 0, 0, 0], ["Pt", "4i", 0.2469, 0, 0.2607], ["Sn", "4i", 0.106, 0, 0.4604], ["Sn", "4i", 0.3795, 0, 0.0498]], "relaxed_in": "r²SCAN", "starting_structure": "a calculated one from the Alexandria database"}, "ground_state": {"method": "r²SCAN", "program": "dft", "energy_above_hull_meV_per_atom": 56, "magnetic_order": "none"}, "notes_on_the_results": {"notes": ["The plasma frequency is 6.36 eV along b, 4.96 at 17° from c and 4.33 at 17° from the normal to the bc plane, with a root mean square of 5.28. On their own k-mesh, these sums have 0.45 states per eV and atom at the Fermi level.", "The resistivity times λ is 9.79 × 10⁻¹⁶ Ω m² along b, 14.4 at 16° from c and 18.1 at 16° from the normal to the bc plane, with a harmonic mean of 13.2.", "The remaining notes are on the crystal's structure and ground state.", "Another structure of this formula, one from Alexandria in space group R-3m, lies 29 meV per atom below the crystal."]}, "run_times": {"this_property": ["r²SCAN single point with band energies, 5 runs (7 atoms, 300 k-points): from 8 s (bands at 414 k-points) to 26 s (bands at 1,130 k-points) on 16 vCPUs, summing to 98 s.", "BoltzTraP2, band interpolation and Boltzmann transport, 3 runs (7 atoms, 6 bands): from 9 s (153 irreducible k-points) to 13 s (1,130 irreducible k-points) on 4 vCPUs (Intel Xeon), summing to 33 s.", "Together these used 28 vCPU-minutes."]}}